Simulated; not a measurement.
{"formula": "Mg2CdS3", "space_group": "Fdd2", "property": "electronic permittivity and Born charges", "method": {"name": "HSE06 perturbation theory, with the ions held, on the structure from r²SCAN", "program": "dft", "known_error": "In our tests of HSE06 on 19 crystals without moments, the electronic permittivity was typically 2% from the measured one, and at worst 35% too low."}, "notes": ["Those differ slightly, which adds to the error of any difference between the runs, and can by itself fail a check.", "The indices and the reflectance, at normal incidence, hold well below the gap and above the vibrations, and the polarisability is by Clausius and Mossotti's relation. A single permittivity is a mean over directions, and the single index and the reflectance follow from the mean electronic permittivity. The principal indices are listed lowest first, and the birefringence is their spread.", "Tensors have x along a and y in the plane of a and b, and a Born tensor is that of the atom at its site's listed position, with a row for each direction of the field. An element's sites are numbered in the structure's order.", "The structure's stability wasn't tested in HSE06.", "The remaining notes are on the crystal's structure and ground state.", "The gap in r²SCAN is typically 20 to 30% too narrow, by our tests."], "caution": "Some of these results are doubtful; see the notes after them.", "values": {"electronic_permittivity": 4.16, "refractive_index": 2.04, "principal_refractive_indices": [2.038, 2.039, 2.04], "birefringence": 0.002, "reflectance_below_the_gap": 0.117, "electronic_polarisability_Å3_per_formula_unit": 17.3, "electronic_permittivity_tensor": [[4.16, 0, 0], [0, 4.16, 0], [0, 0, 4.16]], "born_charges_e": [{"site": "Mg1", "mean": 1.91, "tensor": [[1.87, -0.16, 0], [0.18, 1.95, 0], [0, 0, 1.92]]}, {"site": "Mg2", "mean": 1.94, "tensor": [[1.92, 0.17, 0], [-0.17, 1.9, 0], [0, 0, 2.0]]}, {"site": "Mg3", "mean": 1.93, "tensor": [[1.98, -0.08, -0.04], [0.07, 1.94, -0.12], [-0.03, 0.12, 1.86]]}, {"site": "Cd", "mean": 2.08, "tensor": [[2.06, 0.07, -0.04], [-0.07, 2.07, 0.03], [-0.03, -0.06, 2.1]]}, {"site": "S1", "mean": -1.96, "tensor": [[-1.91, 0, 0.01], [0, -2.0, -0.04], [0.01, -0.05, -1.98]]}, {"site": "S2", "mean": -2.01, "tensor": [[-2.03, 0, -0.05], [0, -2.01, -0.03], [-0.05, -0.02, -2.01]]}, {"site": "S3", "mean": -1.96, "tensor": [[-2.0, 0, -0.06], [0.01, -1.92, -0.01], [-0.04, -0.01, -1.95]]}]}, "structure": {"cell": {"a": 8.102, "b": 24.308, "c": 11.464}, "sites": [["Mg", "8a", 0, 0, 0], ["Mg", "8a", 0, 0, 0.4994], ["Mg", "16b", 0.0008, 0.166, 0.4989], ["Cd", "16b", 0.0007, 0.3319, 0.4992], ["S", "16b", 0.0003, 0.2464, 0.3703], ["S", "16b", 0.0077, 0.0814, 0.8751], ["S", "16b", 0.0073, 0.4171, 0.8775]], "relaxed_in": "r²SCAN", "starting_structure": "a calculated one from the Alexandria database"}, "ground_state": {"method": "r²SCAN", "program": "dft", "energy_above_hull_meV_per_atom": 21, "magnetic_order": "none"}, "notes_on_the_results": {"notes": ["The field's k-mesh was a little too coarse. So HSE06's response is corrected by two thirds of the change that r²SCAN shows from that mesh to a converged one, since HSE06's electronic permittivity changed by about that share in our tests. Uncorrected, the mean electronic permittivity is 4.12."]}, "run_times": {"this_property": ["HSE06 single point (24 atoms, 9 k-points): 33 s on 16 vCPUs (AMD EPYC).", "HSE06 DFPT permittivity and Born charges with their ground state (24 atoms, 9 k-points): 14 min on 32 vCPUs (AMD EPYC).", "r²SCAN DFPT permittivity and Born charges with their ground state (24 atoms, 9 k-points): 95 s on 16 vCPUs (AMD EPYC).", "r²SCAN DFPT permittivity and Born charges with their ground state (24 atoms, 25 k-points, further k-points of its own for the field's response): 74 s on 16 vCPUs (AMD EPYC).", "Together these used 8.6 vCPU-hours."]}}